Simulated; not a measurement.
{"formula": "AgCNO", "space_group": "R-3", "property": "band gap", "method": {"name": "HSE06, without phonons or spin–orbit coupling, but for the values that name the coupling", "program": "dft", "known_error": "In our tests on crystals other than halides to which it gave 4 to 6 eV, HSE06 missed 14 measured band gaps by 0.4 eV on average, nearly always too narrow, and 28 edges of absorption by as much, either way."}, "notes": ["HSE06's band edges were sought on its k-mesh, at points where the ground state's bands lie at or near their edges, and where its own levels pointed to a narrower gap. So a place that symmetry doesn't fix is usually taken from those bands, and is only rough.", "Coordinates of k are in the reciprocal axes of the conventional cell.", "The remaining notes are on the crystal's structure and ground state.", "A real form can lie above another if it is made at high pressure or temperature. DFT can also misrank two forms, as r²SCAN puts rutile above anatase, and hcp Co above bcc."], "caution": "The crystal's structure or ground state is in some doubt; see the notes after the results.", "values": {"band_gap_eV": 4.29, "gap_type": "direct", "valence_top_at": "near k = (0.33, 0.33, 0)", "conduction_bottom_at": "near k = (0.33, 0.33, 0)", "least_direct_gap_eV": 4.29, "band_gap_with_spin_orbit_eV": 4.27}, "structure": {"cell": {"a": 15.58, "c": 5.669}, "sites": [["Ag", "18f", 0.0574, 0.2018, 0.0054], ["C", "18f", 0.0511, 0.8377, 0.267], ["O", "18f", 0.0537, 0.6038, 0.3231], ["N", "18f", 0.0567, 0.8112, 0.4575]], "relaxed_in": "r²SCAN", "starting_structure": "a measured one from the Crystallography Open Database"}, "ground_state": {"method": "r²SCAN", "program": "dft", "energy_above_hull_meV_per_atom": 877, "band_gap_eV": 3.31, "magnetic_order": "none"}, "notes_on_the_results": {"notes": ["The gap with spin–orbit coupling is HSE06's, less the 0.02 eV that the coupling takes from the gap in r²SCAN on this structure.", "The remaining notes are on the crystal's structure and ground state.", "Another structure of this formula, a measured one (COD 2310529) in space group P2_1/m, lies 646 meV per atom below the crystal."]}, "run_times": {"this_property": ["HSE06 single point with band energies (24 atoms, 16 k-points, bands at 4 k-points): 60 s on 16 vCPUs (Intel Xeon).", "r²SCAN+SOC single point with band energies (24 atoms, 28 k-points, with a search for the band edges over many further k-points): 34 s on 16 vCPUs (Intel Xeon).", "Together these used 25 vCPU-minutes.", "Of these, the runs added for a study of the band edges with spin–orbit coupling (methods run: r²SCAN+SOC) used 9.1 vCPU-minutes.", "A calculation may also rest on runs that weren't added for it."]}}